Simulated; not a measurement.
{"material": "ScPt on c-BN(001)", "family": "contacts to nitride semiconductors", "design": {"semiconductor": "c-BN", "face": "(001)", "contact": "ScPt"}, "name": "ScPt on c-BN(001)", "semiconductor": "c-BN", "semiconductor_face": "(001)", "contact": "ScPt", "contact_structure": "relaxed from COD 1523662", "contact_space_group": "Pm-3m", "spin": "none, so any magnetic order is left out", "terminating_element": null, "segregated_element": null, "method": "Periodic cells of alternating semiconductor and contact, each with two interfaces and its own orientation of the contact, which takes the strain. The learned potential PET-MAD chose each cell's endings and arrangement. Our DFT code then relaxed all but the semiconductor's middle in r²SCAN (PAW, 480 eV). A barrier joins r²SCAN's Fermi level to the bulk's HSE06 band edges through the electrostatic potential in that middle, with spin–orbit coupling in the valence edge. It and the interface energy are means of the cell's two interfaces. The interface energy is against the bulk semiconductor and the strained contact, whose strain energy is the learned potential's, at the chemical potentials given, which are in the middle of any range that is left free, and against the pure element for any added atoms. That with no reservoir has each cell at the potentials that favour it least, of those that the two crystals allow. A relaxation has settled once its forces are under 0.12 eV/Å and the next step promises under 0.03 eV, or once they are under 0.35 eV/Å and two steps have gained under 0.03 eV.", "check_against_measurements": {"summary": "This method failed its comparison with measurements on such contacts. Against published electron barriers of 13 contacts on GaN and AlN, it was 1.16 eV off (root mean square), though studies of n-type and p-type layers differ by more than that among themselves. Within one study, the difference between two contacts was 1.00 eV off, which is worse than the 0.42 eV of predicting none. AlGaN₂, BN, most compounds and interface energies are unchecked. That comparison came before the search was made to favour stoichiometric faces, and a rerun of most of its cases was still worse than predicting none. The calculated gaps of GaN and AlN are 3.15 and 5.61 eV, against a measured 3.43 (Liu et al., MRS Proceedings) and 6.02 (Physical Review B 82, 075208, 2010). So these values are this method's, and aren't known to be a real contact's.", "properties": {}}, "notes": ["with one cell, the barrier is that of the arrangement found, and another search could give a different one", "every interface is clean and at 0 K; the search lets the outer 3 to 4 Å of each crystal mix, which for a reactive metal can take up most or all of the contact, as that may be only 11 Å thick", "the search is short and can miss the lowest arrangement, and the barriers have no image lowering or band bending", "the k-mesh is shifted to leave out the zone's centre, so states at a band's very edge aren't sampled; a negative barrier means that the Fermi level lies in the band, and its size is rough", "VASP supplied the band edges' small steps from the k-mesh to the true extrema, and the spin–orbit shift", "in choosing the cells, any more or less N than a stoichiometric face has was priced at whichever end of the semiconductor's range of chemical potentials favours it least"], "electron_barrier_eV": 3.13, "hole_barrier_eV": 2.66, "hse06_band_gap_eV": 5.78, "interface_energy_J_per_m2": 2.97, "interface_energy_with_no_reservoir_J_per_m2": 3.98, "values_are": "means over the cells", "cells_without_a_result": 0, "barrier_standard_error_eV": 0.27, "barrier_standard_error_is": "from the 0.27 eV by which such a contact's cells usually scatter", "chemical_potentials_against_the_elements_eV": {"B": -1.32, "N": -1.32, "Sc": -1.32, "Pt": -1.32}, "cells": [{"contact_face": "(100)", "contact_strains_percent": [-1.6, -1.6], "area_angstrom2": 52.2, "formula": "B75N75Pt20Sc25", "electron_barrier_eV": 3.13, "hole_barrier_eV": 2.66, "interface_energy_J_per_m2": 2.97, "rough_electron_barriers_at_the_semiconductors_upper_and_lower_faces_from_the_field_in_its_middle_eV": [3.07, 3.18], "k_mesh": [4, 4, 1], "largest_force_eV_per_angstrom": 0.211, "relaxation_settled": true, "thickest_mixed_layer_angstrom": 0.0, "contact_atoms": 45, "contact_atoms_over_3.6_angstrom_from_the_semiconductors": 27, "structure_from_the_learned_potential": {"lattice_angstrom": [[5.11, 5.11, 0.0], [-5.11, 5.11, 0.0], [-1.806, 0.67, 32.654]], "species": ["Pt", "Pt", "Pt", "Pt", "Pt", "Sc", "Sc", "Sc", "Sc", "Sc", "B", "N", "N", "N", "N", "N", "B", "B", "B", "B", "B", "B", "B", "B", "N", "N", "N", "N", "N", "N", "N", "N", "B", "B", "B", "B", "B", "B", "B", "B", "N", "N", "N", "N", "N", "N", "N", "N", "B", "B", "B", "B", "B", "B", "B", "B", "N", "N", "N", "N", "N", "N", "N", "N", "B", "B", "B", "B", "B", "B", "B", "B", "N", "N", "N", "N", "N", "N", "N", "N", "B", "B", "B", "B", "B", "B", "B", "B", "N", "N", "N", "N", "N", "N", "N", "N", "B", "B", "B", "B", "B", "B", "B", "B", "N", "N", "N", "N", "N", "N", "N", "N", "B", "B", "B", "B", "B", "B", "B", "B", "N", "N", "N", "N", "N", "N", "N", "N", "B", "B", "B", "B", "B", "B", "B", "B", "N", "N", "N", "N", "N", "N", "N", "N", "B", "B", "B", "B", "B", "B", "B", "B", "N", "N", "N", "N", "N", "N", "B", "B", "Sc", "Sc", "Sc", "Sc", "Sc", "Pt", "Pt", "Pt", "Pt", "Pt", "Sc", "Sc", "Sc", "Sc", "Sc", "Pt", "Pt", "Pt", "Pt", "Pt", "Sc", "Sc", "Sc", "Sc", "Sc", "Pt", "Pt", "Pt", "Pt", "Pt", "Sc", "Sc", "Sc", "Sc", "Sc"], "cartesian_positions_angstrom": [[-2.668, 5.44, -11.49], [0.459, 4.408, -11.434], [-0.394, 1.419, -11.444], [1.665, 7.526, -11.378], [-1.86, 8.166, -10.839], [0.316, 9.421, -9.803], [2.664, 5.517, -9.68], [-1.618, 3.661, -9.685], [-0.228, 6.343, -9.541], [1.37, 2.099, -9.28], [-1.379, 8.264, -8.343], [-1.262, 5.194, -8.178], [-3.835, 5.166, -8.177], [1.291, 5.194, -8.17], [-1.25, 2.422, -8.122], [3.844, 4.741, -8.097], [-2.547, 5.168, -7.364], [0.015, 5.125, -7.322], [0.03, 10.165, -7.268], [2.522, 5.066, -7.249], [-0.102, 2.523, -7.143], [-0.256, 7.705, -7.128], [-2.495, 7.721, -7.119], [-2.245, 2.528, -7.072], [-2.56, 3.822, -6.362], [0.012, 3.835, -6.341], [-0.005, 6.412, -6.344], [2.567, 6.376, -6.32], [-2.551, 6.4, -6.327], [0.003, 1.243, -6.316], [0.029, 8.932, -6.287], [2.509, 3.858, -6.254], [-1.264, 3.847, -5.412], [1.274, 6.401, -5.416], [-3.815, 3.813, -5.404], [-3.827, 6.375, -5.417], [-1.288, 6.39, -5.406], [1.259, 3.836, -5.387], [3.852, 6.372, -5.381], [3.821, 3.848, -5.376], [-1.28, 5.112, -4.515], [-1.272, 2.557, -4.513], [-3.821, 5.103, -4.514], [-1.28, 7.67, -4.508], [1.263, 5.123, -4.508], [1.267, 2.545, -4.507], [1.29, 7.658, -4.508], [3.834, 5.112, -4.493], [5.121, 5.107, -3.602], [0.005, 2.553, -3.607], [-2.55, 2.554, -3.608], [-2.556, 5.108, -3.612], [2.548, 2.554, -3.61], [2.545, 5.117, -3.602], [-0.002, 5.116, -3.608], [0.005, 7.665, -3.606], [0.0, 1.278, -2.71], [0.0, 3.832, -2.71], [-2.555, 3.832, -2.71], [-2.555, 6.387, -2.71], [2.555, 3.832, -2.71], [2.555, 6.387, -2.71], [0.0, 6.387, -2.71], [0.0, 8.942, -2.71], [-3.832, 3.832, -1.807], [1.278, 1.278, -1.807], [3.832, 6.387, -1.807], [-1.278, 3.832, -1.807], [-1.278, 6.387, -1.807], [3.832, 3.832, -1.807], [1.278, 3.832, -1.807], [1.278, 6.387, -1.807], [-3.832, 5.11, -0.903], [1.278, 2.555, -0.903], [-1.278, 2.555, -0.903], [-1.278, 5.11, -0.903], [-1.278, 7.665, -0.903], [3.832, 5.11, -0.903], [1.278, 5.11, -0.903], [1.278, 7.665, -0.903], [-2.555, 2.555, 0.0], [-2.555, 5.11, 0.0], [5.11, 5.11, 0.0], [0.0, 2.555, 0.0], [0.0, 5.11, 0.0], [0.0, 7.665, 0.0], [2.555, 2.555, 0.0], [2.555, 5.11, 0.0], [-2.555, 3.832, 0.903], [-2.555, 6.387, 0.903], [0.0, 1.278, 0.903], [0.0, 3.832, 0.903], [0.0, 6.387, 0.903], [0.0, 8.942, 0.903], [2.555, 3.832, 0.903], [2.555, 6.387, 0.903], [3.832, 6.387, 1.807], [-1.278, 3.832, 1.807], [-3.832, 3.832, 1.807], [1.278, 1.278, 1.807], [1.278, 3.832, 1.807], [1.278, 6.387, 1.807], [-1.278, 6.387, 1.807], [3.832, 3.832, 1.807], [-1.278, 2.555, 2.71], [-1.278, 5.11, 2.71], [-3.832, 5.11, 2.71], [1.278, 2.555, 2.71], [1.278, 5.11, 2.71], [1.278, 7.665, 2.71], [-1.278, 7.665, 2.71], [3.832, 5.11, 2.71], [5.112, 5.103, 3.604], [0.005, 2.565, 3.605], [2.565, 7.678, 3.608], [-2.551, 5.109, 3.616], [2.551, 2.547, 3.605], [2.555, 5.119, 3.606], [-0.002, 5.115, 3.618], [-0.007, 7.653, 3.607], [2.542, 3.834, 4.504], [0.006, 1.277, 4.502], [-0.015, 8.919, 4.509], [2.569, 6.41, 4.507], [-2.546, 3.837, 4.523], [0.0, 3.843, 4.521], [-2.553, 6.38, 4.522], [-0.006, 6.387, 4.521], [-1.248, 1.312, 5.39], [-1.31, 8.906, 5.388], [1.28, 6.427, 5.399], [1.278, 8.904, 5.401], [1.279, 3.852, 5.405], [-3.835, 6.368, 5.402], [-1.264, 3.837, 5.439], [-1.285, 6.379, 5.438], [3.83, 5.108, 6.286], [1.309, 5.158, 6.309], [1.275, 2.554, 6.29], [-3.864, 5.065, 6.31], [-1.233, 2.54, 6.349], [1.281, 7.664, 6.347], [-1.322, 7.678, 6.348], [-1.277, 5.108, 6.354], [2.577, 5.348, 7.088], [-0.026, 9.986, 7.086], [0.09, 2.665, 7.248], [-2.647, 7.546, 7.244], [-0.036, 7.694, 7.298], [0.013, 5.228, 7.285], [-2.565, 4.991, 7.284], [-2.514, 2.525, 7.297], [0.266, 3.976, 8.076], [-2.815, 6.238, 8.082], [-0.114, 6.486, 8.149], [-2.447, 3.73, 8.15], [2.671, 6.28, 8.185], [-0.122, 9.05, 8.182], [1.541, 3.453, 8.765], [1.008, 1.663, 8.758], [3.833, 5.114, 9.52], [-1.736, 7.195, 9.538], [-0.816, 3.046, 9.545], [-3.571, 4.272, 9.704], [1.025, 5.988, 9.71], [1.884, 3.897, 11.087], [0.668, 1.243, 11.079], [-1.269, 5.113, 11.424], [-0.121, 8.05, 11.576], [2.695, 7.28, 11.586], [3.848, 5.113, 12.871], [-2.32, 7.145, 12.959], [-3.356, 4.209, 13.045], [0.817, 6.016, 13.048], [-0.221, 3.075, 12.97], [0.71, 1.068, 14.673], [-0.245, 8.143, 14.66], [-1.28, 5.113, 14.693], [2.82, 7.188, 14.675], [1.871, 4.045, 14.634], [3.859, 5.097, 16.287], [-2.292, 7.142, 16.337], [-3.334, 4.099, 16.331], [0.792, 6.125, 16.324], [-0.251, 3.084, 16.322], [0.752, 1.036, 18.008], [-0.244, 8.096, 18.032], [-1.252, 5.165, 17.99], [2.814, 7.157, 17.946], [1.827, 4.093, 17.925], [3.796, 5.084, 19.596], [-2.31, 7.204, 19.761], [-3.31, 4.102, 19.597], [0.832, 6.05, 19.731], [-0.205, 3.097, 19.64]]}, "structure_relaxed_in_r2scan": {"lattice_angstrom": [[5.11, 5.11, 0.0], [-5.11, 5.11, 0.0], [-1.785, 0.687, 32.544]], "species": ["Pt", "Pt", "Pt", "Pt", "Pt", "Sc", "Sc", "Sc", "Sc", "Sc", "B", "N", "N", "N", "N", "N", "B", "B", "B", "B", "B", "B", "B", "B", "N", "N", "N", "N", "N", "N", "N", "N", "B", "B", "B", "B", "B", "B", "B", "B", "N", "N", "N", "N", "N", "N", "N", "N", "B", "B", "B", "B", "B", "B", "B", "B", "N", "N", "N", "N", "N", "N", "N", "N", "B", "B", "B", "B", "B", "B", "B", "B", "N", "N", "N", "N", "N", "N", "N", "N", "B", "B", "B", "B", "B", "B", "B", "B", "N", "N", "N", "N", "N", "N", "N", "N", "B", "B", "B", "B", "B", "B", "B", "B", "N", "N", "N", "N", "N", "N", "N", "N", "B", "B", "B", "B", "B", "B", "B", "B", "N", "N", "N", "N", "N", "N", "N", "N", "B", "B", "B", "B", "B", "B", "B", "B", "N", "N", "N", "N", "N", "N", "N", "N", "B", "B", "B", "B", "B", "B", "B", "B", "N", "N", "N", "N", "N", "N", "B", "B", "Sc", "Sc", "Sc", "Sc", "Sc", "Pt", "Pt", "Pt", "Pt", "Pt", "Sc", "Sc", "Sc", "Sc", "Sc", "Pt", "Pt", "Pt", "Pt", "Pt", "Sc", "Sc", "Sc", "Sc", "Sc", "Pt", "Pt", "Pt", "Pt", "Pt", "Sc", "Sc", "Sc", "Sc", "Sc"], "cartesian_positions_angstrom": [[-2.673, 5.449, -11.484], [0.431, 4.358, -11.42], [-0.416, 1.396, -11.496], [1.595, 7.539, -11.432], [-1.893, 8.168, -10.8], [0.289, 9.425, -9.798], [2.685, 5.553, -9.654], [-1.702, 3.696, -9.645], [-0.226, 6.318, -9.51], [1.238, 2.148, -9.308], [-1.401, 8.275, -8.371], [-1.26, 5.185, -8.166], [-3.827, 5.157, -8.184], [1.29, 5.215, -8.162], [-1.168, 2.443, -8.137], [3.85, 4.756, -8.103], [-2.542, 5.165, -7.356], [0.011, 5.12, -7.31], [0.036, 10.174, -7.27], [2.529, 5.078, -7.244], [0.011, 2.527, -7.138], [-0.277, 7.706, -7.141], [-2.597, 7.717, -7.146], [-2.196, 2.529, -7.103], [-2.536, 3.815, -6.38], [0.009, 3.838, -6.323], [-0.01, 6.425, -6.355], [2.587, 6.389, -6.338], [-2.556, 6.406, -6.331], [0.013, 1.242, -6.304], [0.019, 8.927, -6.307], [2.512, 3.856, -6.263], [-1.256, 3.847, -5.422], [1.278, 6.413, -5.442], [-3.811, 3.807, -5.44], [-3.821, 6.372, -5.425], [-1.293, 6.394, -5.425], [1.259, 3.845, -5.399], [3.866, 6.369, -5.396], [3.818, 3.845, -5.391], [-1.281, 5.116, -4.521], [-1.272, 2.556, -4.512], [-3.82, 5.097, -4.526], [-1.279, 7.669, -4.507], [1.269, 5.13, -4.519], [1.273, 2.551, -4.504], [1.288, 7.664, -4.521], [3.834, 5.11, -4.499], [5.122, 5.105, -3.61], [0.006, 2.554, -3.609], [-2.552, 2.554, -3.612], [-2.558, 5.107, -3.615], [2.551, 2.553, -3.608], [2.549, 5.115, -3.607], [0.001, 5.117, -3.614], [0.004, 7.664, -3.612], [0.0, 1.278, -2.71], [0.0, 3.832, -2.71], [-2.555, 3.832, -2.71], [-2.555, 6.387, -2.71], [2.555, 3.832, -2.71], [2.555, 6.387, -2.71], [0.0, 6.387, -2.71], [0.0, 8.942, -2.71], [-3.832, 3.832, -1.807], [1.278, 1.278, -1.807], [3.832, 6.387, -1.807], [-1.278, 3.832, -1.807], [-1.278, 6.387, -1.807], [3.832, 3.832, -1.807], [1.278, 3.832, -1.807], [1.278, 6.387, -1.807], [-3.832, 5.11, -0.903], [1.278, 2.555, -0.903], [-1.278, 2.555, -0.903], [-1.278, 5.11, -0.903], [-1.278, 7.665, -0.903], [3.832, 5.11, -0.903], [1.278, 5.11, -0.903], [1.278, 7.665, -0.903], [-2.555, 2.555, 0.0], [-2.555, 5.11, 0.0], [5.11, 5.11, 0.0], [0.0, 2.555, 0.0], [0.0, 5.11, 0.0], [0.0, 7.665, 0.0], [2.555, 2.555, 0.0], [2.555, 5.11, 0.0], [-2.555, 3.832, 0.903], [-2.555, 6.387, 0.903], [0.0, 1.278, 0.903], [0.0, 3.832, 0.903], [0.0, 6.387, 0.903], [0.0, 8.942, 0.903], [2.555, 3.832, 0.903], [2.555, 6.387, 0.903], [3.832, 6.387, 1.807], [-1.278, 3.832, 1.807], [-3.832, 3.832, 1.807], [1.278, 1.278, 1.807], [1.278, 3.832, 1.807], [1.278, 6.387, 1.807], [-1.278, 6.387, 1.807], [3.832, 3.832, 1.807], [-1.278, 2.555, 2.71], [-1.278, 5.11, 2.71], [-3.832, 5.11, 2.71], [1.278, 2.555, 2.71], [1.278, 5.11, 2.71], [1.278, 7.665, 2.71], [-1.278, 7.665, 2.71], [3.832, 5.11, 2.71], [5.109, 5.104, 3.606], [0.002, 2.559, 3.608], [2.56, 7.667, 3.611], [-2.552, 5.109, 3.618], [2.553, 2.552, 3.608], [2.556, 5.116, 3.606], [-0.003, 5.113, 3.617], [-0.005, 7.665, 3.611], [2.553, 3.837, 4.504], [0.001, 1.273, 4.503], [-0.01, 8.93, 4.512], [2.562, 6.401, 4.51], [-2.546, 3.827, 4.52], [0.007, 3.838, 4.518], [-2.566, 6.384, 4.519], [-0.013, 6.394, 4.519], [-1.256, 1.309, 5.399], [-1.301, 8.913, 5.401], [1.272, 6.423, 5.409], [1.28, 8.91, 5.41], [1.286, 3.852, 5.406], [-3.844, 6.371, 5.407], [-1.263, 3.84, 5.443], [-1.296, 6.384, 5.443], [3.831, 5.111, 6.292], [1.299, 5.154, 6.303], [1.275, 2.555, 6.284], [-3.859, 5.069, 6.304], [-1.236, 2.54, 6.345], [1.276, 7.666, 6.339], [-1.324, 7.682, 6.347], [-1.28, 5.112, 6.342], [2.562, 5.318, 7.087], [-0.011, 10.012, 7.088], [0.074, 2.668, 7.213], [-2.636, 7.558, 7.216], [-0.029, 7.698, 7.292], [0.001, 5.224, 7.275], [-2.56, 5.0, 7.275], [-2.529, 2.525, 7.292], [0.248, 3.958, 8.053], [-2.807, 6.264, 8.058], [-0.094, 6.483, 8.135], [-2.462, 3.74, 8.133], [2.653, 6.282, 8.162], [-0.101, 9.051, 8.166], [1.529, 3.471, 8.758], [1.026, 1.648, 8.762], [3.833, 5.116, 9.463], [-1.709, 7.167, 9.51], [-0.843, 3.066, 9.515], [-3.591, 4.23, 9.698], [1.048, 6.018, 9.703], [1.868, 3.895, 11.066], [0.685, 1.232, 11.07], [-1.274, 5.115, 11.454], [-0.155, 8.083, 11.551], [2.715, 7.265, 11.562], [3.836, 5.121, 12.825], [-2.305, 7.136, 12.947], [-3.358, 4.181, 13.021], [0.809, 6.051, 13.018], [-0.243, 3.101, 12.963], [0.705, 1.074, 14.584], [-0.254, 8.145, 14.664], [-1.291, 5.129, 14.672], [2.826, 7.19, 14.659], [1.876, 4.049, 14.547], [3.849, 5.111, 16.22], [-2.304, 7.153, 16.288], [-3.335, 4.101, 16.271], [0.793, 6.133, 16.262], [-0.245, 3.107, 16.262], [0.733, 1.051, 17.857], [-0.248, 8.1, 17.946], [-1.256, 5.156, 17.885], [2.824, 7.188, 17.852], [1.847, 4.126, 17.834], [3.8, 5.105, 19.499], [-2.314, 7.199, 19.66], [-3.321, 4.12, 19.508], [0.813, 6.068, 19.627], [-0.208, 3.114, 19.531]]}}], "notes_on_the_results": {"notes": ["the search could add or remove atoms at the chemical potentials given, as if from a reservoir, and the interface energy includes what that gained; had the two crystals been their only source, with pure elements left over, the same cells would give 3.98 J/m², or less if those elements reacted in turn"]}, "run_times": ["structure search with the learned potential PET-MAD (195 atoms): 833 s on 16 vCPUs (Intel Xeon).", "r²SCAN relaxation in our DFT code (195 atoms): 483 s on 16 vCPUs (AMD EPYC).", "r²SCAN single point in our DFT code (195 atoms): 504 s on 16 vCPUs (AMD EPYC)."]}